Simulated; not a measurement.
{"formula": "Rb2Ca2UO6", "space_group": "C2/m", "property": "electric field gradients and quadrupole couplings", "method": {"name": "r²SCAN", "program": "dft", "known_error": "In our tests on 74 crystals, 83 quadrupole couplings of various elements lay typically 10% from the measured ones, and within 25% four times in five, though small ones can be far off."}, "notes": ["The gradients are for atoms at rest. Vzz is the tensor's principal value of largest size. A coupling is the size of eQVzz/h, for the isotope's tabulated quadrupole moment Q (Stone, IAEA, INDC(NDS)-0833, 2021). A site's number counts its element's sites in the structure's order. The gradients are calculated with harder PAW data than usual, which can change the gradients at elements other than U by about a tenth.", "Spin–orbit coupling is left out, which can move the gradients at and beside U. In our tests it moved some heavy elements' by next to nothing, and Bi's in Bi₂Se₃ by over half.", "The remaining notes are on the crystal's structure and ground state.", "Where empty 5f levels set the gap, that in r²SCAN can be far narrower than a hybrid functional's, and we haven't tested it against measurement.", "With spin–orbit coupling a gap in r²SCAN is usually too narrow, so it needn't be nearer the real one than the gap without."], "structure": {"cell": {"a": 6.042, "b": 10.266, "c": 6.891, "beta": 108.34}, "sites": [["Rb", "4g", 0, 0.175, 0], ["Ca", "4h", 0, 0.3358, 0.5], ["U", "2c", 0, 0, 0.5], ["O", "4i", 0.2334, 0, 0.3313], ["O", "8j", 0.2055, 0.1526, 0.6676]], "relaxed_in": "r²SCAN", "starting_structure": "a calculated one from the Alexandria database"}, "values": {"sites": {"Rb": {"Vzz_1e21_V_per_m2": -9.07, "asymmetry": 0.29, "isotope": "87Rb", "quadrupole_coupling_size_MHz": 29.3, "highest_NQR_line_MHz": 14.8}, "Ca": {"Vzz_1e21_V_per_m2": 3.44, "asymmetry": 0.1, "isotope": "43Ca", "quadrupole_coupling_size_MHz": 3.39, "highest_NQR_line_MHz": 0.726}, "U": {"Vzz_1e21_V_per_m2": 44.1, "asymmetry": 0.24, "Vzz_axis": "at 61° to its shortest bond (to O)"}, "O1": {"Vzz_1e21_V_per_m2": 1.02, "asymmetry": 0.75, "isotope": "17O", "quadrupole_coupling_size_MHz": 0.629, "highest_NQR_line_MHz": 0.173}, "O2": {"Vzz_1e21_V_per_m2": 1.11, "asymmetry": 0.55, "isotope": "17O", "quadrupole_coupling_size_MHz": 0.687, "highest_NQR_line_MHz": 0.196}}}, "ground_state": {"method": "r²SCAN", "program": "dft", "energy_above_hull_meV_per_atom": 34, "magnetic_order": "none"}, "run_times": {"this_property": ["r²SCAN single point with electric field gradients (11 atoms, 192 k-points, 800 eV cutoff): 75 s on 4 vCPUs (Intel Xeon)."]}}